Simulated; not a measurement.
{"step": "MoOCl* → MoO* + Cl*", "covered_by": "Si*, 20 in the cell, or 14.8 a nm²", "face": "Mo₃Si(110)", "about": "Part of a network of reactions for the thermal atomic layer deposition of Mo3Si on itself. The slab was cut from the crystal at rev-vdW-DF2's lattice (a = 4.891 Å), and is 6.7 Å thick, with its lowest 44% of atoms held and Si outermost. In rev-vdW-DF2 it had the lowest surface energy of 15 endings of 5 low-index faces that aren't polar, each in its smallest cell, at chemical potentials midway between those of the film's equilibria with its two neighbouring solids. In rev-vdW-DF2's tests of this slab with Cl, CO and an adatom, a finer k-mesh than the energies' moved an energy of adsorption by up to 0.008 eV (0.5%), a wider cell (where the site was the same) by 0.005 eV (0.3%), and more held layers by 0.05 eV (3.1%), where the percentages are of those energies' mean size.", "method": "Plane-wave PAW DFT in our DFT code. rev-vdW-DF2 made the structures and vibrations, from starts that learned potentials proposed, and r²SCAN+rVV10, optB88-vdW and RPBE are single points on those structures. optB88-vdW is close kin to rev-vdW-DF2, so their agreement shows little. RPBE has no dispersion, so it binds large fragments too weakly, to the slab and to each other. A star marks what is adsorbed. Energies are electronic, with no zero-point energy unless they say so. PET-MAD ran with D3 dispersion. The slab is Mo48Si24, with its lowest 32 atoms held, in a cell of 1.35 nm² by 25 Å, with a dipole correction. Its k-mesh is 2×2 shifted for structures and 3×3 shifted for energies, which are extrapolated from a Gaussian smearing of 0.2 eV. Each energy had a search for lower electronic states. rev-vdW-DF2's also tested for a magnet, and the other methods have spin only where it found one. In a bond or a structure the slab's atoms are marked (s) and the layer's (l), and z is from the slab's highest atom under the layer alone. Atoms count as bonded within 1.22 times the sum of their covalent radii plus 0.1 Å, and hollows of different stacking aren't told apart. Wavenumbers are with the slab held still, so by the reduced mass the stretch of a bond to one of its atoms is too low, by up to about half where that atom is much the lighter. The layer is held still too, so the stretch of a heavy atom's bond to one of its light atoms can be several times too low. The layer serves as the surface. Its atoms stay near their places in the lowest arrangement found in which all touch the slab, and none of the slab's moves by over about 1.8 Å. Each energy is taken against that layer alone. Whatever the equation names is added to the whole layer. Whether such a layer would form, or last at a process's temperature, isn't tested here. Each reactant and product is at its lowest found, in a cell of its own with the whole layer.", "the_layer_alone_in_rev-vdW-DF2": {"copies_by_their_bonds": {"Si to 3 Mo and 2 Si": 8, "Si to 2 Mo and 1 Si": 4, "Si to 1 Mo and 1 Si": 4, "Si to 2 Mo and 2 Si": 2, "Si to 1 Mo": 2}, "contacts_of_bonding_length_between_copies": {"Si–Si": 27}}, "search": "The learned potential PET-MAD began 18 scans and 40 guesses with the bonds half made, and refined the lowest. DFT tried 3 of its lowest paths, and a lower one may exist. Moves between sites are taken to be faster than the step.", "known_errors": ["Against 15 barriers of small molecules on Ru, Rh, Ir and NiAl, derived from measurements (three are those of functionals that match molecular beams, one of them RPBE), the mean absolute error was 0.41 eV (46% of the mean size) in rev-vdW-DF2, 0.50 (55%) in r²SCAN+rVV10, 0.35 (39%) in optB88-vdW and 0.16 (18%) in RPBE. On average rev-vdW-DF2 put the 7 from the gas 0.56 eV (77%) too low, the 5 splittings on the surface 0.29 eV (31%) too low and the 3 recombinations 0.28 eV (22%) too high. In rev-vdW-DF2, 29 differences between them of over 0.2 eV (0.87 on average) were 58% off, and 86% had the right sign. So rev-vdW-DF2 missed our pass mark (0.2 eV and 25%, with differences under 50% off and 85% right in sign). RPBE met it. Trends between faces are barely tested. No measured case had a halogen, a precursor or a large ligand, or was on Mo or a silicide.", "In all 26 whole reactions that were checked against tabulated enthalpies (of metal halides, carbonyls and RuO₄), all four methods put the way from the gaseous precursor to the film too far uphill, by a mean 1.6 to 1.9 eV a molecule (47% to 57% of the mean size). Their spread doesn't show this error, and how it's shared among the steps is unknown.", "That check is of clean faces. Among spectators only two values were checked, water's binding among O on Ru and CO's barrier to burning among O on Rh (with 0.44 of a layer, against the measured 0.5), and the mean absolute error was 0.18 eV (20% of the mean size) in rev-vdW-DF2, 0.33 (37%) in r²SCAN+rVV10, 0.18 (21%) in optB88-vdW and 0.27 (30%) in RPBE. These are too few for a pass.", "A lower arrangement may exist. A fragment that is no step's reactant has seldom had such a start.", "Of 161 random states and tops on covered faces, a search twice as long from another seed found one lower by over 0.1 eV for 29 (18%), by 1.12 eV at most, and only a higher one for 25. It found one for 1 of the 2 that had none.", "In 14 random cases with no spin in the narrower cells, VASP's r²SCAN+rVV10 gave the saddles' heights over their two ends within 0.008 eV of this program's on average (1.0% of their mean size), and 0.04 eV at worst."], "outcome": "The top is a saddle that was converged on DFT's forces, with a negative curvature along its mode. DFT relaxations from its two sides gave the structures before and after it. Those could stop at 0.05 eV/Å, so either may be a shelf and no true minimum.", "top_above_the_reactants_eV": {"covered": {"rev-vdW-DF2": 0.45, "r²SCAN+rVV10": 0.46, "optB88-vdW": 0.47, "RPBE": 0.39, "range": "0.08 eV, 18% of their mean size (0.02 eV without RPBE)"}, "clean": {"r²SCAN+rVV10": 0.97, "optB88-vdW": 0.89, "RPBE": 1.02}}, "top_above_the_products_eV": {"covered": {"rev-vdW-DF2": 0.27, "r²SCAN+rVV10": 0.09, "optB88-vdW": 0.52, "RPBE": 0.31, "range": "0.43 eV, 145% of their mean size (0.43 eV without RPBE)"}, "clean": {"r²SCAN+rVV10": 0.23, "RPBE": 0.39}}, "reaction_energy_eV": {"covered": {"rev-vdW-DF2": 0.18, "r²SCAN+rVV10": 0.38, "optB88-vdW": -0.05, "RPBE": 0.09, "range": "0.43 eV, 246% of their mean size (0.43 eV without RPBE)", "signs": "differ"}, "clean": {"rev-vdW-DF2": 0.6, "r²SCAN+rVV10": 0.75, "optB88-vdW": 0.62, "RPBE": 0.63}}, "rise_of_the_top_from_the_clean_face_eV": {"r²SCAN+rVV10": -0.62, "optB88-vdW": -0.37, "RPBE": -0.58, "signs": "agree"}, "rates": {"about": "By transition-state theory, at kT/h over the highest in free energy of the top and the two sides, with no tunnelling, diffusion or count of equivalent paths. Where two fragments meet, a constant is per site, and is to be multiplied by both coverages. The adsorbate's atoms vibrate harmonically on a rigid slab, with imaginary modes and those under 50 cm⁻¹ raised to that, which understates the entropy of what is loosely bound. They leave out the layer's own vibrations and the entropy of its arrangements.", "°C": [200, 300, 400], "forward": {"rev-vdW-DF2_zero_point_change_to_the_top_eV": 0.0, "rev-vdW-DF2_prefactor_over_the_top_at_300_°C_per_s": "1.4e+12", "log10_rate_constant_per_s": {"rev-vdW-DF2": [7.4, 8.2, 8.8], "r²SCAN+rVV10": [7.2, 8.1, 8.7], "optB88-vdW": [7.2, 8.1, 8.7], "RPBE": [8.0, 8.7, 9.3], "range": [0.8, 0.6, 0.6], "range_without_RPBE": [0.2, 0.1, 0.1]}}, "backward": {"rev-vdW-DF2_zero_point_change_to_the_top_eV": 0.0, "rev-vdW-DF2_prefactor_over_the_top_at_300_°C_per_s": "1.8e+12", "log10_rate_constant_per_s": {"rev-vdW-DF2": [9.3, 9.9, 10.2], "r²SCAN+rVV10": [11.3, 11.5, 11.6], "optB88-vdW": [6.7, 7.7, 8.4], "RPBE": [9.0, 9.6, 10.0], "range": [4.6, 3.8, 3.2], "range_without_RPBE": [4.6, 3.8, 3.2]}}}, "in_rev-vdW-DF2": {"apart": {"MoOCl*": "Mo to 1 Mo and 6 Si; O to 1 Si", "MoO*": "Mo to 1 Mo and 6 Si; O to 1 Si", "Cl*": "Cl to 1 Si"}, "along_the_path": {"before": {"eV_against_the_top_on_the_structures_mesh": -0.45, "parting_Mo1–Cl2_Å": 2.34, "bonded": "Mo to 1 Mo and 6 Si; O to 1 Si"}, "top": {"eV_against_the_top_on_the_structures_mesh": 0.0, "parting_Mo1–Cl2_Å": 3.21, "bonded": "Mo to 1 Mo and 6 Si; Cl to 1 Si; O to 1 Si"}, "after": {"eV_against_the_top_on_the_structures_mesh": -0.04, "parting_Mo1–Cl2_Å": 3.78, "bonded": "Mo to 1 Mo and 6 Si; Cl to 1 Si; O to 1 Si"}}, "at_the_top": {"bonds_to_the_slab_Å": {"Mo1–Si(l)": [2.41, 2.45, 2.48, 2.51, 2.8], "Mo1–Si(s)": [2.49], "Mo1–Mo(s)": [3.23], "Cl2–Si(l)": [2.17], "O3–Si(l)": [1.66]}, "own_bonds_Å": {"Mo1–O3": 2.03}, "bader_charge_e": -1.57, "bader_charges_e": {"Mo1": 0.5, "Cl2": -0.71, "O3": -1.36}, "work_function_eV": {"the_layer_alone": 4.7, "with_it": 5.01}, "wavenumbers_cm-1": "35i 75 183 197 216 238 278 449 635", "structure_Å": "Mo1 0.00 0.00 2.14; Cl2 1.93 -1.22 4.39; O3 -1.36 1.19 3.06; Mo(s) 1.60 0.00 -0.67; Si(s) -0.65 0.96 -0.07; Si(l) 0.79 -1.97 0.92; Si(l) 1.49 1.76 1.47; Si(l) -1.70 -1.09 0.70; Si(l) 2.41 -0.68 2.34; Si(l) -1.48 2.37 1.90"}}, "doubts": ["Some of these results are doubtful; see the notes after them."], "notes_on_the_results": {"doubts": ["In rev-vdW-DF2 1 of 5 starts of MoOCl* didn't stay as they were. The lowest of those became MoCl* + O*, 0.19 eV above the given state, which may be short-lived.", "MoO* moves distant atoms of the slab or the layer by up to 0.59 Å, so its energy may include a change of the face itself.", "In rev-vdW-DF2 1 of 5 starts of MoO* didn't stay as they were. The lowest of those moved an atom of the surface by 1.6 Å, 0.15 eV above the given state.", "Cl* moves distant atoms of the slab or the layer by up to 1.19 Å, so its energy may include a change of the face itself.", "The top moves an atom of the slab or the layer by 0.88 Å, so it doesn't simply lie on the face as that was cut."]}, "run_times": ["a search for a fragment's layers with the learned potential PET-MAD (104 atoms): 2,033 s on 16 vCPUs (AMD EPYC).", "anneals by molecular dynamics, and relaxations with a learned potential, and not DFT (92 atoms): 119 s on one shared H100.", "relaxations with a learned potential, and not DFT (92 atoms): 2 s on one shared H100.", "rev-vdW-DF2 relaxation of a slab in our DFT code, 5 runs (92 atoms): 88 to 152 s each on 16 vCPUs (AMD EPYC, Intel Xeon).", "rev-vdW-DF2 single point on a slab in our DFT code, with a search for lower electronic states, 4 runs (92 to 95 atoms): 17 to 721 s each on 16 vCPUs (AMD EPYC, Intel Xeon).", "a search for a fragment's poses with the learned potential PET-MAD (95 atoms): 613 s on 16 vCPUs (Intel Xeon).", "a search for a step's saddles with the learned potential PET-MAD (95 atoms): 1,281 s on 16 vCPUs (AMD EPYC).", "rev-vdW-DF2 search for a saddle and its ends in our DFT code, with the learned potential PET-MAD choosing the steps (95 atoms): 1,152 s on 16 vCPUs (AMD EPYC).", "r²SCAN+rVV10 single point on a slab in our DFT code, with a search for lower electronic states, 2 runs (92 to 95 atoms): 210 to 323 s each on 16 vCPUs (Intel Xeon).", "optB88-vdW single point on a slab in our DFT code, with a search for lower electronic states, 2 runs (92 to 95 atoms): 67 to 188 s each on 16 vCPUs (AMD EPYC, Intel Xeon).", "RPBE single point on a slab in our DFT code, with a search for lower electronic states, 2 runs (92 to 95 atoms): 58 to 129 s each on 16 vCPUs (AMD EPYC, Intel Xeon).", "rev-vdW-DF2 force constants of an adsorbate by finite differences in our DFT code (95 atoms): 389 s on 16 vCPUs (AMD EPYC)."]}